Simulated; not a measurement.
{"formula": "Cs2Li4BiSb", "space_group": "Pmm2", "property": "effective masses", "method": {"name": "r²SCAN+rVV10 without spin–orbit coupling or phonons, as the bare bands' conductivity masses, averaged over each edge's carriers at 300 K", "program": "The DFT code and BoltzTraP2 26.3.1", "known_error": "Without spin–orbit coupling, masses in compounds of Tl, Pb, Bi, Po or At can be far off, and in our tests on two lead chalcogenides were about four times the measured ones or more."}, "notes": ["A carrier's mass is the harmonic mean over directions.", "The distance to the next band is the least at one k-point, among the states within 0.1 eV of the edge.", "Spin–orbit coupling on its heavy atoms can change the masses markedly.", "The remaining notes are on the crystal's structure and ground state.", "Without spin–orbit coupling, the gap in r²SCAN+rVV10 of a compound of Pb, Bi or Po can be far wider than the real one, as it is in PbTe and Bi₂Te₃.", "With spin–orbit coupling a gap in r²SCAN+rVV10 is usually too narrow, so it needn't be nearer the real one than the gap without."], "structure": {"cell": {"a": 4.842, "b": 7.527, "c": 7.05}, "sites": [["Cs", "1a", 0, 0, 0], ["Cs", "1d", 0.5, 0.5, 0.2033], ["Li", "2g", 0, 0.1843, 0.5167], ["Li", "2h", 0.5, 0.3096, 0.6789], ["Bi", "1b", 0, 0.5, 0.7445], ["Sb", "1c", 0.5, 0, 0.4604]], "relaxed_in": "r²SCAN+rVV10", "starting_structure": "a calculated one from the Open Quantum Materials Database"}, "values": {"electron_mass_mₑ": 0.24, "electron_masses_by_direction_mₑ": {"along b": 0.21, "along c": 0.23, "along a": 0.32}, "electron_density_of_states_mass_mₑ": 0.24, "effective_density_of_conduction_states_at_300_K_per_cm3": 2.9e+18, "conduction_bottom_at": "Γ", "distance_to_the_next_conduction_band_eV": 0.51, "hole_mass_mₑ": 0.43, "hole_masses_by_direction_mₑ": {"along a": 0.18, "along b": 0.7, "along c": 22}, "hole_density_of_states_mass_mₑ": 1.1, "effective_density_of_valence_states_at_300_K_per_cm3": 2.8e+19, "valence_top_at": "Γ", "distance_to_the_next_valence_band_eV": 0.28}, "ground_state": {"method": "r²SCAN+rVV10", "program": "dft", "energy_above_hull_meV_per_atom": 0, "magnetic_order": "none"}, "run_times": {"this_property": ["r²SCAN+rVV10 single point with band energies (8 atoms, 90 k-points, bands at 48 k-points): 28 s on 4 vCPUs (Intel Xeon).", "r²SCAN+rVV10 single point with band energies, 5 runs (8 atoms, 90 k-points): from 5 s (bands at 191 k-points) to 15 s (bands at 320 k-points) on 16 vCPUs, summing to 50 s.", "BoltzTraP2, band interpolation and Boltzmann transport (8 atoms, 4 bands, 582 irreducible k-points): 15 s on 4 vCPUs (Intel Xeon).", "Together these used 16 vCPU-minutes."]}}